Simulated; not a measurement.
{"formula": "Bi2SiO5", "space_group": "Cmc2_1", "property": "vacancy", "of": {"defect": "Bi vacancy", "charge": 0}, "method": {"name": "r²SCAN supercell, relaxed in a fixed cell", "program": "dft", "known_error": "In 25 pure metals the vacancy's energy was 0.3 eV from the measured one on average and up to 1.1 eV off, and five vacancies other than O's in compounds with a gap were 0.2 to 1.1 eV too low; no alloy or metallic compound was checked, and of magnetic compounds only two oxides, whose O vacancies were 0.3 and 0.9 eV too high."}, "notes": ["It is in a supercell of 96 atoms that repeats every 10.7 Å.", "In the compound the chemical potential of Bi is at most its element's, and wherever it is lower, the vacancy costs less by as much.", "Only the neutral defect was calculated, though in a crystal with a gap a charged one may cost less.", "The values leave out spin–orbit coupling.", "The remaining notes are on the crystal's structure and ground state.", "With spin–orbit coupling a gap in r²SCAN is usually too narrow, so it needn't be nearer the real one than the gap without."], "caution": "Some of these results are doubtful; see the notes after them.", "structure": {"cell": {"a": 15.236, "b": 5.49, "c": 5.34}, "sites": [["Bi", "8b", 0.1654, 0.2186, 0], ["Si", "4a", 0, 0.3223, 0.4382], ["O", "4a", 0, 0.4777, 0.7036], ["O", "8b", 0.0909, 0.1741, 0.4179], ["O", "8b", 0.2512, 0.4864, 0.2248]], "relaxed_in": "r²SCAN", "starting_structure": "a calculated one from the Materials Project"}, "values": {"formation_energy_with_its_atom_put_in_its_element_eV": 6.17, "the_same_with_no_atom_moved_eV": 8.96, "element_as": "rhombohedral Bi (space group R-3m)", "change_of_net_moment_muB": 1.0}, "ground_state": {"method": "r²SCAN", "program": "dft", "energy_above_hull_meV_per_atom": 11, "magnetic_order": "none"}, "notes_on_the_results": {"notes": ["Relaxing moves the nearest atoms: 6 O by between 0.34 Å inwards and 0.39 Å outwards. That counts only the distance from the site, and the whole move is up to 1.23 Å. The distances that shorten by 0.4 Å or more, to under 3.6 Å, are 1 O–O from 2.67 to 1.31 Å, 1 Bi–O from 4.23 to 3.18 Å, 1 Bi–O from 4.39 to 3.38 Å, 1 O–O from 3.72 to 3.08 Å and 1 O–O from 3.94 to 3.37 Å.", "The crystal's gap in r²SCAN is 3.31 eV, and the vacancy leaves 1.0 empty states in it, about 1.4 eV above the valence band. Its filled levels lie up to about 0.3 eV above the valence band.", "Many real oxides, nitrides and halides trap a hole on one or two anions beside a cation's vacancy, and a functional without exact exchange tends to spread it. So such a vacancy's empty levels may lie much deeper in the gap, and nothing here shows that it is a shallow acceptor.", "A learned potential (PET-OMat) gave DFT its first guess. It also pushed the atoms around this vacancy to look for other minima, and the lowest that it reached in that way led DFT to the form that counts. Such a search can miss a still lower one. Four further starting structures for DFT had a new bond between two of the vacancy's anions. Those gave no clearly lower form. Also relaxed: the same site from a starting structure with bonded anions, 0.35 eV higher (its largest move is O's 1.32 Å, its shortest new contact is O–O at 1.32 Å and its highest filled level lies about 0.7 eV above the valence band); the same site from a starting structure with bonded anions, 0.42 eV higher (its largest move is O's 1.17 Å, its shortest new contact is O–O at 1.32 Å and its highest filled level lies about 0.4 eV above the valence band); the same site from a starting structure with bonded anions, 0.86 eV higher (its largest move is O's 1.12 Å and its shortest new contact is O–O at 1.32 Å); the same site from its first guess, 1.23 eV higher.", "The remaining notes are on the crystal's structure and ground state.", "Without spin–orbit coupling, a wide gap in r²SCAN of an oxide of Bi is typically within about 10% of the measured edge of absorption."]}, "run_times": {"this_property": ["The learned potential PET-OMat, relaxations of a supercell with a vacancy (95 atoms, 1 defect position): 3.8 min on 16 vCPUs (AMD EPYC).", "r²SCAN relaxation in a fixed cell, 15 runs (4 k-points): from 37 s (96 atoms, 7 steps) to 2.3 min (95 atoms, spin-polarised, 13 steps) on 16 vCPUs (AMD EPYC), summing to 18 min.", "r²SCAN single point, 16 runs (95 atoms, spin-polarised): from 32 s (4 k-points) to 2.0 min (16 k-points) on 16 vCPUs, summing to 12 min.", "r²SCAN single point, 2 runs (16 atoms): 8 s (24 k-points) and 15 s (96 k-points) on 4 vCPUs (AMD EPYC).", "Together these used 9.2 vCPU-hours.", "Its runs, timed or not, include those on the perfect crystal, but not any shared ones behind its element's energy."]}}